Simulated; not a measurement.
{"formula": "MgCo2SbO6", "space_group": "R3", "property": "phonon spectrum", "method": {"name": "harmonic phonons by finite displacements in r²SCAN+U", "program": "The DFT code for the forces and phonopy 4.13 for the interpolation, with our own scripts for the force constants and sums", "known_error": "In our tests of r²SCAN on magnetic insulators, mostly with a U, the highest optical frequency at Γ, without any longitudinal shift, was typically 1% from the measured one and at worst 35% (17 crystals), and the entropy, which lacks the spins' part, up to 22% too low (4)."}, "notes": ["The force constants are from frozen waves at 4 distinct wavevectors, on a superlattice that is at least 10 Å across.", "The LO–TO splitting is from Born charges and ε∞ found by perturbation theory with PBEsol+U, on the crystal as relaxed in PBEsol+U, with a U of 3.32 eV on Co, so the longitudinal modes and the highest frequency are less sure than the rest.", "The optical frequencies at Γ are without the shift of the longitudinal modes.", "The sums over the modes are given whether or not the crystal survives to each temperature, and leave out anharmonicity, thermal expansion and the spins' part.", "An instability between the calculated wavevectors could be missed, as could a weak one to a uniform strain.", "The Debye temperature is that of a Debye spectrum with the same mean frequency, and can lie far from the usual one, which rests on the sound waves.", "The dispersion's lines are in the reciprocal axes of the conventional cell, and run from Γ up to the wave that doubles the primitive cell. A point with * is interpolated, which is least sure for the lowest branches, and can make a real mode imaginary. At ζ = 0 the longitudinal modes have their shift for that direction.", "Wavevectors q are in the reciprocal axes of the conventional cell.", "The values leave out spin–orbit coupling.", "The remaining notes are on the crystal's structure and ground state.", "In our tests on oxides, the gap in r²SCAN with a U missed measured ones by 0.5 eV on average, and was about as often too wide as too narrow.", "r²SCAN+U can choose the wrong magnetic order, or give one to a crystal that really has none."], "structure": {"cell": {"a": 5.066, "c": 13.924}, "sites": [["Mg", "3a", 0, 0, 0], ["Co", "3a", 0, 0, 0.2], ["Co", "3a", 0, 0, 0.7202], ["Sb", "3a", 0, 0, 0.5146], ["O", "9b", 0.0148, 0.305, 0.1126], ["O", "9b", 0.0342, 0.6883, 0.2702]], "relaxed_in": "r²SCAN+U (U = 2.3 eV on Co)", "starting_structure": "a calculated one from the Alexandria database"}, "values": {"has_imaginary_modes": false, "highest_frequency_cm-1": 694, "optical_frequencies_at_gamma_cm-1": [178, 218, 218, 251, 285, 285, 306, 308, 308, 361, 361, 374, 374, 398, 422, 498, 498, 505, 505, 536, 575, 577, 577, 607, 667, 667, 684], "highest_longitudinal_frequency_at_gamma_cm-1": 691, "frequencies_at_zone_boundary_cm-1": {"q = (0, 0, 3/2)": [94, 94, 165, 182, 182, 205, 235, 292, 292, 321, 321, 322, 358, 358, 381, 382, 382, 429, 481, 481, 512, 512, 567, 582, 599, 599, 651, 651, 686, 694], "q = (1/2, 0, 1/2)": [115, 129, 158, 172, 175, 220, 226, 262, 275, 293, 310, 321, 349, 360, 375, 387, 402, 422, 484, 505, 520, 524, 533, 582, 603, 610, 627, 673, 684, 691], "q = (0, 1/2, 1)": [119, 134, 170, 186, 188, 200, 218, 248, 272, 292, 308, 321, 333, 373, 386, 392, 411, 421, 479, 501, 522, 529, 538, 590, 601, 627, 642, 645, 680, 685]}, "dispersion_cm-1": {"(ζ, 0, 0)": {"ζ = 0": [0, 0, 0, 178, 218, 218, 251, 285, 287, 306, 308, 318, 361, 368, 374, 384, 398, 422, 498, 499, 505, 536, 560, 575, 577, 607, 621, 667, 684, 691], "ζ = 3/4*": [103, 115, 155, 180, 190, 206, 230, 261, 281, 305, 314, 327, 357, 369, 376, 382, 397, 422, 483, 496, 516, 522, 549, 586, 598, 610, 638, 658, 685, 687], "ζ = 3/2": [119, 134, 170, 186, 188, 200, 218, 248, 272, 292, 308, 321, 333, 373, 386, 392, 411, 421, 479, 501, 522, 529, 538, 590, 601, 627, 642, 645, 680, 685]}, "(ζ, ζ, 0)": {"ζ = 0": [0, 0, 0, 178, 218, 218, 251, 285, 287, 306, 308, 318, 361, 368, 374, 384, 398, 422, 498, 499, 505, 536, 560, 575, 577, 607, 621, 667, 684, 691], "ζ = 1/3*": [124, 154, 159, 166, 179, 214, 222, 237, 279, 292, 309, 327, 348, 360, 377, 394, 408, 420, 478, 501, 518, 529, 534, 588, 607, 615, 632, 662, 682, 689], "ζ = 1/2": [119, 134, 170, 186, 188, 200, 218, 248, 272, 292, 308, 321, 333, 373, 386, 392, 411, 421, 479, 501, 522, 529, 538, 590, 601, 627, 642, 645, 680, 685]}, "(0, 0, ζ)": {"ζ = 0": [0, 0, 0, 200, 218, 218, 252, 285, 285, 308, 308, 353, 361, 361, 374, 374, 402, 422, 498, 498, 505, 505, 568, 575, 577, 577, 667, 667, 672, 685], "ζ = 3/4*": [60, 65, 116, 193, 199, 210, 243, 280, 291, 313, 320, 342, 358, 360, 375, 382, 388, 428, 484, 492, 510, 511, 568, 578, 585, 588, 657, 663, 679, 689], "ζ = 3/2": [94, 94, 165, 182, 182, 205, 235, 292, 292, 321, 321, 322, 358, 358, 381, 382, 382, 429, 481, 481, 512, 512, 567, 582, 599, 599, 651, 651, 686, 694]}}, "density_of_states": {"bin_width_cm-1": 40, "percent_of_modes": [0, 1, 3, 4, 9, 7, 5, 8, 7, 11, 6, 1, 9, 7, 5, 8, 5, 6]}, "mean_frequency_cm-1": 399, "mean_frequency_by_element_cm-1": {"Mg": 318, "Co": 272, "Sb": 242, "O": 482}, "debye_temperature_of_the_mean_frequency_K": 766, "widest_gap_cm-1": 48, "branch_groups": [{"branches": 18, "range_cm-1": [0, 429], "kinetic_energy_percent": {"O": 40, "Co": 30, "Mg": 16, "Sb": 15}}, {"branches": 5, "range_cm-1": [477, 568], "kinetic_energy_percent": {"O": 89}}, {"branches": 7, "range_cm-1": [575, 694], "kinetic_energy_percent": {"O": 92}}], "zero_point_energy_meV_per_atom": 74.3, "vibrational_free_energy_meV_per_atom": {"50 K": 74, "100 K": 73, "200 K": 67, "298 K": 55, "600 K": -19, "1000 K": -170}, "vibrational_entropy_J_per_K_mol_atoms": {"50 K": 0.5, "100 K": 2.7, "200 K": 9.2, "298 K": 15.6, "600 K": 30.2, "1000 K": 42.2}, "isochoric_heat_capacity_J_per_K_mol_atoms": {"50 K": 1.4, "100 K": 5.6, "200 K": 13.5, "298 K": 18.1, "600 K": 22.8, "1000 K": 24.1}, "isochoric_specific_heat_at_298_K_J_per_g_K": 0.504, "mean_on_site_force_constant_N_per_m": {"Mg": 156, "Co": 318, "Sb": 586, "O": 240}, "rms_displacement_along_one_axis_at_298_K_Å": {"Mg": 0.07, "Co": 0.061, "Sb": 0.053, "O": 0.069}, "rms_displacement_along_one_axis_at_0_K_Å": {"Mg": 0.049, "Co": 0.036, "Sb": 0.028, "O": 0.051}, "rms_displacement_by_axis_at_298_K_Å": {"Mg": {"c": 0.071, "perpendicular to c": 0.069}, "Co": {"c": 0.066, "perpendicular to c": 0.058}, "Sb": {"c": 0.056, "perpendicular to c": 0.051}, "O": {"c": 0.073, "perpendicular to c": 0.067}}}, "ground_state": {"method": "r²SCAN+U", "program": "dft", "energy_above_hull_meV_per_atom": 33, "magnetic_order": "ferromagnetic"}, "notes_on_the_results": {"notes": ["The zone's boundary is listed only where a wave doubles the cell. The softest mode there has 46% of its kinetic energy on Sb, 31% on Co and 23% on O, and moves the atoms mostly perpendicular to c.", "The forces are those of its calculated ferromagnetic order at 0 K."]}, "run_times": {"this_property": ["r²SCAN+U single point (10 atoms, 200 k-points, spin-polarised): 26 s on 4 vCPUs (Intel Xeon).", "r²SCAN+U single point, 92 runs (spin-polarised): from 14 s (10 atoms, 200 k-points) to 51 s (20 atoms, 100 k-points) on 16 vCPUs (AMD EPYC), summing to 49 min.", "PBEsol+U single point, 5 runs (10 atoms, spin-polarised): from 5 s (4×4×4 k-mesh, light settings) to 23 s (432 k-points) on 4 vCPUs (AMD EPYC), summing to 54 s.", "PBEsol+U search for the lowest filling of the orbitals, 2 runs (10 atoms, 3×3×3 k-mesh, spin-polarised, light settings): 5 to 23 s each on 4 vCPUs (AMD EPYC).", "PBEsol+U relaxation (10 atoms, 98 k-points, spin-polarised, 7 steps): 20 s on 4 vCPUs (AMD EPYC).", "PBEsol+U single point with band energies (10 atoms, 432 k-points, bands at 93 k-points, spin-polarised): 19 s on 16 vCPUs (AMD EPYC).", "PBEsol+U single point with band energies, 2 runs (10 atoms, 432 k-points, spin-polarised): 27 s (bands at 38 k-points) and 29 s (bands at 30 k-points) on 4 vCPUs (AMD EPYC).", "PBEsol+U DFPT permittivity and Born charges with their ground state (10 atoms, 162 k-points, 648-point k-mesh for the field's response in a reduced basis, 1,944-point k-mesh for the sum of the electric susceptibility, spin-polarised): 3.5 min on 16 vCPUs (AMD EPYC).", "phonopy, phonon spectrum and thermal properties from given force constants (10 atoms): 5 s on 4 vCPUs (AMD EPYC).", "phonopy, phonon density of states from given force constants (10 atoms): 3 s on 4 vCPUs (AMD EPYC).", "phonopy, phonon dispersion from given force constants (10 atoms): 2 s on 4 vCPUs (AMD EPYC).", "Together these used 14 vCPU-hours."]}}